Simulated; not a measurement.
{"step": "a step that breaks Si104–O106, Hf135–O188, O157–Hf205, O164–H239, Hf168–F238, Hf170–O172, O178–Hf220, Hf223–O237 and Hf236–F238 and forms Si104–F238, O106–H239, O123–Hf211, O128–Hf215, Hf142–O172, Hf142–O178 and O164–Hf168, which the search gave in place of Si–O + HF → Si–F + H–O", "site": "one of the stack's own Si–O bonds", "place": "0.4 Å into the Si from interface 1, the upper (001) face of Si under HfO₂", "stack": "HfO₂ on Si(001)", "model": "The clean cell has 237 atoms and is 10.9 × 10.9 Å in the plane. It repeats 17 Å of Si and 14 Å of amorphous HfO₂, with no vacuum. The cell is a periodic stack of 17 Å of Si(001), at its own r²SCAN lattice in the plane, and 14 Å of amorphous HfO₂, of about 10.0 g/cm³. The channel's two faces have 24 Si–O and 4 Si–H bonds, and 2 Si–Si between their own atoms. The film has just enough oxygen to close every shell. The learned potentials NEP89 and PET-MAD melted the film and cooled it over about 160 ps, with restraints that kept the faces' chosen bonds, the layers and a small dipole, and kept it from crystallising. It was chosen from several such quenches for a clean gap and a weak field in the channel, in r²SCAN. r²SCAN made and undid 24 defects in it, to let it settle, and relaxed its atoms and its period. A real interface has many local structures, and this is only one model.", "method": "Plane-wave PAW DFT in our DFT code, with waves that fade out about a cutoff of 510 eV and end at 561, the one k-point (¼, ¼, ¼) and 0.01 eV of Gaussian smearing. A model of springs sketched routes for this step, with its possible partners and the sides from which they meet. PET-MAD and another learned potential followed those, and proposed 2 routes. The meta-GGA r²SCAN took a single point at each one's top, and relaxed the ends of each, with all atoms free in a fixed lattice. It ran a climbing-image nudged elastic band of five inner images on 2 of them, and the one with about the lowest top is given, with a preference for the named bonds and for low ends. The screened hybrid HSE06 then relaxed that route's ends and band again. The values in the double range-separated hybrid HISS are single points on HSE06's structures. The values in r²SCAN+rVV10 and the GGA RPBE are single points on r²SCAN's structures. The periodic images of each stage's fitted dipole are removed by this study's own model of layered dielectrics. Every functional's start, top and end were solved with a search for lower electronic states. This is one step at one site of one model, and another mechanism can be lower. The energies have no vibrations, tunnelling or temperature.", "known_errors": "Against 10 measured activation energies of H₂'s reaction with dangling bonds and of the H's loss, with zero-point terms, HSE06 was 0.35 eV off on average (16% of their size). That missed our marks, but beat predicting no change between like cases. The others' mean misses were: HISS 0.36 eV (17%), r²SCAN 0.39 eV (18%). At the Si and Ge of a channel, its barriers counted from H₂ in the gas were on average 0.33 eV too low (21%), and its energies to free an H atom 0.48 eV too high (18%). Some of the measured barriers count from H₂ dissolved in the oxide, which could move that first error by 0.1 eV (6%) either way. Those are all in Si, SiGe, SiC or SiO₂, and no other material's, passivant's or step's energy was checked. In 162 cases drawn at random, a wider search from another seed found a top over 0.1 eV lower in r²SCAN for 11, by up to 1.05 eV (65% of its barrier). In 124 cases, VASP's r²SCAN barrier on the same structures differed by 0.01 eV on average (0.9%).", "notes": ["The path was begun for the named step, so a more direct one between these ends can be much lower.", "In HSE06 and r²SCAN the step between the relaxed ends differs from its name, as O164–H239 also breaks and F238–H239 is parted at both ends.", "In HSE06 and r²SCAN an atom over 5 Å away moves by over 0.4 Å between the ends, so the energies may include a change in the stack itself.", "The two paths differ in whether O128–Hf217 changes, so some of the functionals' spread may come from that."], "conventions": "The reaction energy is the end's less the start's. Each is this route's own local minimum, with the reactants or the products side by side, and their lowest form can lie well under it. Atoms keep their numbers in the clean stack, but for added ones and the site's own H, which follow those, and z runs across the layers. Each near atom is given in one periodic image, so a bond may cross the cell's edge. An IAO charge is an atom's charge in our DFT code's intrinsic atomic orbitals.", "bonds_in_HSE06": {"broken": ["Si104–O106", "Hf135–O188", "O157–Hf205", "O164–H239", "Hf168–F238", "Hf170–O172", "O178–Hf220", "Hf223–O237", "Hf236–F238"], "formed": ["Si104–F238", "O106–H239", "O123–Hf211", "O128–Hf215", "Hf142–O172", "Hf142–O178", "O164–Hf168"]}, "barrier_eV": {"HSE06": 2.62, "HISS": 2.87, "r²SCAN": 2.57, "r²SCAN+rVV10": 2.54, "RPBE": 2.16}, "reverse_barrier_eV": {"HSE06": 0.31, "HISS": 0.37, "r²SCAN": 0.28, "r²SCAN+rVV10": 0.28, "RPBE": 0.22}, "reaction_energy_eV": {"HSE06": 2.31, "HISS": 2.5, "r²SCAN": 2.28, "r²SCAN+rVV10": 2.26, "RPBE": 1.94}, "eV over the neutral site alone and HF in the gas": {"start": {"HSE06": -0.69, "HISS": -0.87, "r²SCAN": -0.88, "r²SCAN+rVV10": -1.05, "RPBE": 0.09}, "top": {"HSE06": 1.93, "HISS": 2.0, "r²SCAN": 1.69, "r²SCAN+rVV10": 1.49, "RPBE": 2.26}, "end": {"HSE06": 1.62, "HISS": 1.63, "r²SCAN": 1.4, "r²SCAN+rVV10": 1.21, "RPBE": 2.04}}, "agreement_of_the_functionals": {"spread_of_the_barrier": "0.71 eV, or 27% of HSE06's barrier", "all_give_the_reaction_energy_one_sign": true}, "paths": {"HSE06": {"distance_along_it_angstrom": [0.0, 1.95, 4.19, 6.2, 7.73, 9.88, 10.79], "uncorrected_energy_eV": [0.0, 0.18, 0.76, 0.78, 1.45, 2.62, 2.31], "lengths_angstrom": {"Si104–O106": [1.73, 1.73, 1.72, 1.73, 1.75, 2.15, 2.72], "Si104–F238": [4.41, 4.18, 3.56, 3.3, 3.48, 1.92, 1.67], "O106–H239": [3.61, 3.51, 3.27, 2.94, 1.8, 1.14, 0.98], "O123–Hf211": [3.15, 2.52, 2.45, 2.44, 2.47, 2.45, 2.45], "O128–Hf215": [2.9, 2.7, 2.7, 2.57, 2.61, 2.46, 2.47], "Hf135–O188": [2.81, 3.0, 3.25, 3.32, 3.29, 3.34, 3.33], "Hf142–O172": [3.67, 3.27, 2.97, 2.71, 2.88, 2.66, 2.67], "Hf142–O178": [3.16, 2.43, 2.33, 2.25, 2.3, 2.27, 2.27], "O157–Hf205": [2.34, 3.22, 3.57, 3.83, 3.64, 3.83, 3.83], "O164–Hf168": [3.88, 3.79, 2.34, 2.2, 2.21, 2.22, 2.22], "O164–H239": [0.96, 0.98, 1.28, 2.97, 3.7, 3.93, 3.99], "Hf168–F238": [2.23, 2.72, 3.45, 3.78, 3.68, 4.92, 5.21], "Hf170–O172": [2.42, 2.93, 3.22, 3.44, 3.29, 3.47, 3.47], "O178–Hf220": [2.59, 3.28, 3.37, 3.47, 3.41, 3.49, 3.49], "Hf223–O237": [2.75, 3.15, 3.21, 3.24, 3.21, 3.24, 3.23], "Hf236–F238": [2.13, 2.13, 2.44, 2.99, 3.03, 3.26, 3.32], "F238–H239": [2.46, 1.6, 1.07, 1.01, 0.93, 1.16, 1.48]}}, "r²SCAN": {"distance_along_it_angstrom": [0.0, 1.72, 4.3, 6.44, 8.0, 10.16, 11.02], "uncorrected_energy_eV": [0.0, 0.1, 0.59, 0.85, 1.43, 2.57, 2.28], "lengths_angstrom": {"Si104–O106": [1.73, 1.74, 1.72, 1.73, 1.75, 2.14, 2.68], "Si104–F238": [4.4, 4.52, 3.49, 3.22, 3.48, 1.92, 1.67], "O106–H239": [3.6, 3.54, 3.41, 3.07, 1.85, 1.14, 0.98], "O123–Hf211": [3.09, 2.5, 2.4, 2.41, 2.43, 2.41, 2.42], "O128–Hf215": [2.89, 2.75, 2.72, 2.7, 2.64, 2.5, 2.52], "O128–Hf217": [2.71, 2.95, 3.04, 3.04, 3.04, 3.07, 3.04], "Hf135–O188": [2.81, 2.96, 3.25, 3.3, 3.3, 3.35, 3.35], "Hf142–O172": [3.67, 3.35, 3.0, 2.82, 2.87, 2.65, 2.65], "Hf142–O178": [3.15, 2.48, 2.33, 2.28, 2.29, 2.26, 2.27], "O157–Hf205": [2.34, 3.09, 3.55, 3.78, 3.63, 3.84, 3.85], "O164–Hf168": [3.88, 3.9, 2.38, 2.21, 2.21, 2.22, 2.22], "O164–H239": [0.97, 0.97, 1.07, 3.05, 3.71, 3.89, 3.9], "Hf168–F238": [2.23, 2.3, 3.47, 3.78, 3.65, 4.9, 5.18], "Hf170–O172": [2.41, 2.84, 3.18, 3.34, 3.28, 3.47, 3.48], "O178–Hf220": [2.6, 3.23, 3.36, 3.41, 3.41, 3.49, 3.49], "Hf223–O237": [2.7, 3.11, 3.19, 3.2, 3.2, 3.23, 3.22], "Hf236–F238": [2.13, 2.24, 2.29, 2.74, 2.98, 3.25, 3.31], "F238–H239": [2.42, 1.85, 1.3, 0.97, 0.93, 1.18, 1.53]}}}, "hydrogen's_vibrations_in_r²SCAN": {"moving_atoms_with_all_others_held": ["H239"], "harmonic_modes_per_cm": {"start": [368, 778, 3593], "top": [786, 1234, 1646], "end": [847, 887, 3260]}, "note": "The top's unstable mode needs atoms that are held here, so it isn't among these, and the top's zero-point term keeps a mode too many.", "zero_point_energy_to_add_eV": {"barrier": {"H": -0.067, "D": -0.047}, "reverse_barrier": {"H": -0.082, "D": -0.058}, "reaction_energy": {"H": 0.016, "D": 0.011}}}, "rates": {"about": "Estimates as (kT/h) exp(−barrier/kT), with any zero-point term above, and with no entropy or tunnelling. They are for atoms that already lie as at that end, so the supply of a reactant isn't in them. A barrier under 0.15 eV has none, nor has a path with no top between its ends, or an end that is held or that lies over a dip. The isotope ratio is from the harmonic partition functions of the modes above. An error of 0.1 eV is a factor of 18 at 125 °C, and of 6 at 400 °C.", "forward at 125 °C": {"log10_per_second": {"HSE06": -19.4, "HISS": -22.6, "r²SCAN": -18.8, "r²SCAN+rVV10": -18.4, "RPBE": -13.6}, "spread_in_decades": 9.0, "rate_over_that_with_D_for_every_moving_H": 2.0}, "forward at 400 °C": {"log10_per_second": {"HSE06": -6.0, "HISS": -7.8, "r²SCAN": -5.6, "r²SCAN+rVV10": -5.4, "RPBE": -2.5}, "spread_in_decades": 5.3, "rate_over_that_with_D_for_every_moving_H": 1.5}, "reverse at 125 °C": {"log10_per_second": {"HSE06": 10.0, "HISS": 9.3, "r²SCAN": 10.4, "r²SCAN+rVV10": 10.4}, "spread_in_decades": 1.1, "rate_over_that_with_D_for_every_moving_H": 2.0}, "reverse at 400 °C": {"log10_per_second": {"HSE06": 11.4, "HISS": 11.0, "r²SCAN": 11.7, "r²SCAN+rVV10": 11.7}, "spread_in_decades": 0.7, "rate_over_that_with_D_for_every_moving_H": 1.5}}, "electrons_in_HSE06": {"gap of Si, eV": 1.13, "start": {"iao_charges": {"F238": -0.54, "H239": 0.38, "Si104": 1.03, "O106": -0.85}}, "top": {"iao_charges": {"F238": -0.49, "H239": 0.4, "Si104": 1.03, "O106": -0.8}}, "end": {"iao_charges": {"F238": -0.51, "H239": 0.4, "Si104": 1.04, "O106": -0.77}}}, "ends_in_HSE06": {"start": [{"atom": "F238", "bonds_angstrom": {"Hf236": 2.125, "Hf168": 2.231}, "bond_angles_degrees": [95.2]}, {"atom": "H239", "bonds_angstrom": {"O164": 0.963}}, {"atom": "Si104", "bonds_angstrom": {"O115": 1.599, "O106": 1.729, "Si95": 2.292, "Si96": 2.313}, "bond_angles_degrees": [96.4, 106.8, 107.8, 110.9, 115.9, 119.1]}, {"atom": "O106", "bonds_angstrom": {"Si97": 1.713, "Si104": 1.729, "Hf236": 2.3}, "bond_angles_degrees": [97.6, 129.4, 132.7]}], "end": [{"atom": "F238", "bonds_angstrom": {"Si104": 1.673}}, {"atom": "H239", "bonds_angstrom": {"O106": 0.981}}, {"atom": "Si104", "bonds_angstrom": {"O115": 1.609, "F238": 1.673, "Si96": 2.324, "Si95": 2.33}, "bond_angles_degrees": [83.7, 89.4, 99.7, 116.1, 137.7, 138.0]}, {"atom": "O106", "bonds_angstrom": {"H239": 0.981, "Si97": 1.688, "Hf236": 2.166}, "bond_angles_degrees": [103.1, 105.8, 123.6]}]}, "near_atoms_in_HSE06_angstrom": {"start": {"H239": [3.05, 1.56, 0.3], "O106": [-0.43, 0.93, -0.4], "F238": [1.55, 0.48, 1.92], "Si104": [-1.46, -0.18, -1.23], "Hf236": [-0.28, 1.55, 1.81], "Si97": [0.69, 2.06, -1.03], "O173": [-1.75, 0.22, 1.83], "O157": [-0.15, 0.62, 3.76], "O108": [0.96, 2.75, 0.44], "Si96": [-0.11, -1.76, -2.25], "O115": [-2.6, -0.88, -0.36], "Si99": [1.63, -2.66, -0.92], "Si91": [2.39, 0.9, -2.2], "O195": [-1.03, -2.48, 2.3], "H111": [3.51, -0.52, 0.38], "O110": [1.23, -3.06, 0.59], "Si100": [3.29, -0.93, -1.03], "Hf142": [-1.48, -0.95, 3.54], "Si95": [-2.88, 1.07, -2.53], "O164": [3.55, 2.24, 0.77], "Hf154": [-3.63, -0.55, 1.32], "O145": [1.09, 2.73, 3.07], "Si94": [-0.34, 3.67, -2.33], "Hf168": [1.94, 0.97, 4.06], "O107": [-2.95, 3.47, -0.34], "Hf141": [2.34, 3.78, 1.76], "O112": [-4.52, 1.31, 0.24], "O178": [-2.4, 1.82, 4.74], "O210": [2.74, -0.91, 4.03], "Si88": [-1.57, -3.16, -3.46], "O172": [1.05, 0.29, 5.89], "Hf224": [5.08, 1.47, 1.99], "Si87": [-4.35, -0.43, -3.53], "O150": [3.82, 1.71, 3.55], "Hf205": [-0.89, 1.15, 5.92], "Hf135": [-4.07, 0.67, 5.46], "O237": [-3.22, 1.84, 7.16], "Hf220": [-2.96, 3.73, 6.4], "Hf170": [2.76, 0.95, 7.48], "O188": [4.59, 1.86, 6.69], "O128": [-3.49, -5.32, 6.74], "Hf223": [-1.77, 2.13, 9.49], "Hf215": [-5.39, 5.27, 8.92], "Hf211": [4.19, 1.26, 11.01], "O123": [-4.91, 2.56, 13.25]}, "top, those over 0.1 Å from the start": {"H239": [0.0, 0.0, 0.0], "O106": [-0.31, 1.01, -0.41], "F238": [-0.36, -1.09, 0.19], "Si104": [-1.58, -0.54, -1.19], "Hf236": [-0.44, 1.79, 1.71], "Si97": [0.8, 2.14, -1.06], "O173": [-1.94, 0.49, 1.7], "O157": [0.44, 0.28, 2.68], "O108": [0.97, 2.87, 0.41], "Si96": [-0.15, -1.91, -2.39], "O115": [-2.87, -1.03, -0.38], "Si99": [1.57, -2.78, -0.98], "H111": [3.4, -0.61, 0.42], "O110": [1.21, -3.26, 0.52], "Si100": [3.22, -1.01, -1.0], "Hf142": [-1.27, -0.66, 3.54], "Si95": [-2.88, 0.96, -2.4], "O164": [2.92, 1.79, 1.93], "Hf154": [-3.69, -0.52, 1.4], "O145": [0.84, 2.77, 3.17], "Hf168": [2.1, 1.08, 3.86], "Hf141": [2.26, 3.78, 1.85], "O112": [-4.63, 1.37, 0.36], "O178": [-1.98, 1.37, 4.24], "Si88": [-1.64, -3.28, -3.53], "O172": [0.57, 0.24, 5.24], "Hf224": [4.93, 1.5, 2.1], "O150": [4.19, 1.57, 4.02], "Hf205": [-1.01, 1.25, 6.09], "Hf135": [-3.93, 0.61, 5.14], "O237": [-2.94, 1.85, 6.78], "Hf220": [-2.87, 3.87, 6.51], "Hf170": [2.92, 1.08, 7.65], "O188": [4.56, 2.14, 6.89], "O128": [-3.71, -5.27, 6.82], "Hf223": [-1.6, 2.24, 9.71], "Hf215": [-5.22, 5.39, 8.76], "Hf211": [4.39, 1.41, 11.2], "O123": [-5.17, 2.33, 13.05]}, "end, those over 0.1 Å from the start": {"H239": [-0.01, 0.22, -0.27], "O106": [-0.19, 1.18, -0.36], "F238": [-0.71, -1.05, 0.04], "Si104": [-1.79, -0.84, -1.22], "Hf236": [-0.43, 1.81, 1.7], "Si97": [0.91, 2.27, -1.05], "O173": [-1.96, 0.53, 1.66], "O157": [0.43, 0.3, 2.68], "O108": [1.02, 3.05, 0.4], "Si96": [-0.2, -2.02, -2.44], "O115": [-3.17, -1.15, -0.45], "Si99": [1.54, -2.8, -1.0], "O195": [-1.07, -2.36, 2.28], "H111": [3.38, -0.65, 0.41], "O110": [1.16, -3.2, 0.52], "Si100": [3.2, -1.03, -1.01], "Hf142": [-1.28, -0.64, 3.53], "Si95": [-2.84, 0.91, -2.34], "O164": [2.91, 1.81, 1.93], "Hf154": [-3.71, -0.47, 1.41], "O145": [0.85, 2.8, 3.17], "Hf168": [2.09, 1.1, 3.87], "Hf141": [2.27, 3.83, 1.87], "O112": [-4.64, 1.39, 0.37], "O178": [-1.99, 1.39, 4.23], "O210": [2.76, -0.83, 3.95], "Si88": [-1.65, -3.38, -3.62], "O172": [0.57, 0.26, 5.24], "Hf224": [4.92, 1.53, 2.11], "Si87": [-4.36, -0.52, -3.46], "O150": [4.18, 1.59, 4.02], "Hf205": [-1.01, 1.27, 6.09], "Hf135": [-3.94, 0.62, 5.14], "O237": [-2.94, 1.86, 6.79], "Hf220": [-2.87, 3.88, 6.51], "Hf170": [2.91, 1.09, 7.66], "O188": [4.56, 2.15, 6.9], "O128": [-3.7, -5.26, 6.83], "Hf223": [-1.6, 2.25, 9.71], "Hf215": [-5.22, 5.41, 8.77], "Hf211": [4.39, 1.42, 11.21], "O123": [-5.17, 2.32, 13.05]}}, "other_routes_in_r²SCAN": ["Its top lies 0.00 eV over the given one's, and in it O157–H239 also breaks and F238–H239 doesn't change as named."], "run_times": ["r²SCAN relaxation in our DFT code (237 atoms): 120 s on 16 vCPUs (AMD EPYC).", "r²SCAN single point with a search for lower states in our DFT code (237 atoms): 243 s on 16 vCPUs (AMD EPYC).", "sketches of the reaction's routes from a model of springs: 4 s on 2 vCPUs (AMD EPYC).", "searches for saddles and their ends with a learned potential, and not DFT (239 atoms): 33 s on one shared H100.", "r²SCAN single point in our DFT code, 2 runs (239 atoms): 73 to 203 s each on 16 vCPUs (Intel Xeon).", "r²SCAN relaxation of a reaction's end in our DFT code, 4 runs (239 atoms): 280 to 434 s each on 16 vCPUs (AMD EPYC, Intel Xeon).", "search of the reaction's routes with the learned potential PET-MAD (239 atoms): 304 s on 16 vCPUs (Intel Xeon).", "r²SCAN elastic band in our DFT code, 2 runs (239 atoms): 1,311 to 2,354 s each on 16 vCPUs (AMD EPYC, Intel Xeon 6975P-C).", "r²SCAN single point with a search for lower states in our DFT code, 3 runs (239 atoms): 16 to 17 s each on one H100.", "HSE06 relaxation in our DFT code (237 atoms): 712 s on 16 vCPUs (AMD EPYC).", "HSE06 single point with a search for lower states in our DFT code (237 atoms): 1,194 s on 32 vCPUs (AMD EPYC).", "HSE06 relaxation of a reaction's end in our DFT code, 2 runs (239 atoms): 20 to 24 s each on one H100.", "HSE06 elastic band in our DFT code (239 atoms): 164 s on one H100.", "HSE06 single point with a search for lower states in our DFT code, 3 runs (239 atoms): 61 to 62 s each on one H100.", "HISS single point with a search for lower states in our DFT code, 3 runs (239 atoms): 79 to 80 s each on one H100.", "HISS single point with a search for lower states in our DFT code (237 atoms): 1,365 s on 32 vCPUs (AMD EPYC).", "RPBE single point with a search for lower states in our DFT code, 3 runs (239 atoms): 12 s each on one H100.", "RPBE single point with a search for lower states in our DFT code (237 atoms): 220 s on 16 vCPUs (AMD EPYC).", "r²SCAN+rVV10 single point with a search for lower states in our DFT code, 3 runs (239 atoms): 13 s each on one H100.", "r²SCAN+rVV10 single point with a search for lower states in our DFT code (237 atoms): 256 s on 16 vCPUs (AMD EPYC).", "r²SCAN displacements of hydrogen in our DFT code, 3 runs (239 atoms): 341 to 442 s each on 16 vCPUs (AMD EPYC 9755, Intel Xeon 6975P-C)."]}